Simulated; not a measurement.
{"material": "amorphous SiO₂/largely crystalline HfO₂ with an oxide layer of 75% Sr and 25% Mo", "family": "dipole layers between amorphous silica and largely crystalline hafnia", "design": {"dopant": "Sr", "codopant": "Mo", "share": 25}, "added_cations_1e14_per_cm2": {"Mo": 1.81, "Sr": 5.44}, "method": "Learned potentials made this structure. NEP89 quenched the two films, and PET-MAD relaxed them, and then, with every mass set to 25 u, melted the middle of the stack at 5000 K, held it at 3200 K for 4.5 ps, cooled it to 1400 K in 9 ps and then to 100 K, and relaxed it. r²SCAN at 500 eV (PAW, Γ point, dipole correction) then relaxed it for up to 12 steps, towards 0.12 eV/Å. Atoms tagged 0 stayed where the potentials put them, and those tagged 2 moved as one body. The undoped stacks' and crystalline oxides' values were calculated beforehand in the DFT code, with the same PAW files. A threshold shift is the vacuum step of a blank, which is the same stack with a layer of HfO₂, less this stack's.", "check_against_measurements": "This method missed its check: for six elements, differences between mean shifts were 0.32 V off, where 0.25 was allowed and predicting no change gives 0.44. That supports a large change's direction, and not its size. The other quantities are unchecked. No measured shift was compared for Mo. Measured with Sr alone, in other stacks: the most negative of five caps of unknown dose (Kirsch et al., Applied Physics Letters, 2008), whose shifts were 0.25 to 0.6 V in size (Sivasubramani et al., VLSI Symposium 2007).", "limits": "There is no silicon channel, gate metal or fixed charge, and the layer was put at the interface by hand. The potentials have no explicit long-range electrostatics. PET-MAD's energies favour large dipoles more than r²SCAN's do, so it probably exaggerates differences between layers. The slab's free faces can set its gap. The melt's height is fixed by an assumed volume for each oxide, which the added thickness mostly repeats.", "note": "This is one small glass. Its step scatters from glass to glass by 0.6 to 1.2 V, depending on the layer, so only the mean of many is a prediction. A state's shares are as the DFT code divides it among the atoms, and another division would give other shares.", "zero_of_the_shifts": "The blank only adds HfO₂ to HfO₂, which should shift nothing, yet its vacuum step lies 0.26 ± 0.05 V from that of the stack with no layer, for an unknown cause. So the zero of these shifts is unsure by about that much, and those from the blank were mostly more negative than the measured ones.", "threshold_shift_of_all_cells_V": {"mean": -0.851, "standard_error": 0.081, "cells": 127, "mean_from_the_stack_with_no_layer": -0.588}, "r2SCAN": {"vacuum_step_hafnia_less_silica_eV": 0.806, "slab_gap_eV": 1.932, "highest_filled_state_shares": {"O": 0.95, "Si": 0.0, "Hf": 0.05, "Sr": 0.0, "Mo": 0.0}, "lowest_empty_state_shares": {"O": 0.37, "Si": 0.01, "Hf": 0.03, "Sr": 0.0, "Mo": 0.58}, "threshold_shift_V": -2.712, "largest_force_left_eV_per_angstrom": 0.114, "dopants": {"Mo": {"effective_coordination_number": 4.17, "oxygen_bond_angstrom": 1.792, "share_of_its_oxygens_on_Si": 0.22, "share_of_its_oxygens_on_Hf": 0.56}, "Sr": {"effective_coordination_number": 5.3, "oxygen_bond_angstrom": 2.541, "share_of_its_oxygens_on_Si": 0.47, "share_of_its_oxygens_on_Hf": 0.6}}, "Si_O_Si_bridges": 43, "oxygens_on_one_Si": 10, "O_O_bonds": 0}, "structure_from_the_learned_potentials": {"cell_angstrom": [10.5, 10.5, 30.0], "elements": "O O O O O Si O Si O O O O Si O Si O Si O Si O O O O Si O Si Si Si O Si O O O Si O Si Si O Si Si O O Si O O Si O Si O O O O O O O Si Si O O O O Si O O O O O O Si O O Si O Hf O O O O Hf Hf O O Hf O O Hf O O Hf O Hf O O O O O Hf O Hf O O O O O O O Hf O O O Hf Hf Hf O O Hf O Hf Hf O O O Hf Hf Hf O O O O O O Hf Hf Hf O O Hf O O O O O O Hf O Sr Mo O Mo Sr Sr Sr O O O O Sr O O Sr O O O O", "tags": "00010111010101100110000000010110111000000010110111001100010111111011110112222121121122112121222212112222122121122112121222111122211211121111121211111111111111111111", "positions_angstrom": [[1.98, 3.914, 8.205], [7.871, 2.614, 8.322], [5.545, 5.747, 6.827], [4.712, 7.881, 10.35], [4.013, 0.08, 6.246], [7.415, 8.009, 14.457], [3.72, 5.278, 10.946], [10.311, 5.576, 11.634], [9.98, 6.447, 5.445], [4.916, 2.942, 10.989], [4.756, 4.007, 8.594], [7.105, 0.45, 12.873], [0.583, 4.335, 8.934], [6.844, 9.352, 10.521], [3.89, 8.692, 11.486], [0.914, 9.46, 9.184], [7.845, 2.907, 6.708], [3.079, 7.57, 12.308], [2.002, 0.081, 9.796], [8.814, 4.104, 6.186], [8.344, 1.584, 5.872], [6.611, 7.559, 8.504], [1.002, 4.284, 5.791], [5.262, 9.753, 6.863], [1.362, 9.98, 6.67], [8.335, 0.04, 6.394], [10.143, 5.045, 6.285], [10.342, 3.192, 13.749], [5.351, 8.254, 6.239], [6.267, 5.302, 13.814], [10.17, 1.932, 12.754], [2.798, 0.661, 8.498], [10.113, 4.522, 12.837], [8.832, 2.415, 9.62], [7.367, 8.304, 12.81], [9.176, 7.733, 6.083], [5.084, 4.227, 7.025], [10.095, 8.07, 7.38], [2.203, 3.553, 6.617], [0.196, 9.522, 7.735], [6.27, 3.27, 6.457], [4.989, 9.603, 8.45], [6.598, 9.619, 12.194], [9.394, 0.018, 7.65], [9.148, 1.006, 10.398], [4.865, 4.294, 10.201], [2.123, 1.965, 6.312], [3.599, 5.993, 12.398], [7.024, 6.435, 14.681], [6.279, 5.18, 10.299], [6.756, 10.362, 6.734], [8.835, 9.25, 5.466], [5.064, 6.098, 13.075], [6.423, 8.949, 15.283], [10.26, 2.956, 9.107], [2.582, 0.539, 6.899], [6.294, 7.138, 6.956], [2.928, 9.768, 10.812], [7.734, 7.048, 6.275], [7.245, 4.655, 12.704], [8.163, 3.314, 10.767], [7.577, 4.763, 11.134], [8.798, 5.83, 10.919], [0.225, 7.017, 12.119], [1.213, 1.153, 10.696], [10.331, 5.324, 7.888], [4.963, 9.55, 12.358], [0.729, 5.02, 10.391], [10.336, 0.849, 11.573], [5.731, 4.025, 14.604], [3.7, 4.014, 6.208], [5.817, 8.618, 9.449], [7.125, 1.474, 19.096], [1.82, 7.334, 23.028], [5.318, 0.651, 24.555], [0.07, 0.964, 22.729], [5.317, 3.458, 24.493], [0.341, 10.342, 19.574], [8.821, 2.084, 23.022], [5.525, 3.41, 16.605], [2.287, 1.24, 16.397], [1.818, 0.651, 24.55], [7.161, 3.058, 20.362], [0.818, 4.735, 16.492], [5.322, 8.711, 24.501], [5.321, 7.335, 23.032], [3.455, 3.7, 15.942], [2.783, 6.284, 16.032], [3.571, 10.0, 24.127], [1.79, 7.81, 20.911], [0.072, 10.002, 24.125], [5.324, 2.177, 20.879], [3.57, 0.965, 22.735], [8.82, 5.899, 24.552], [5.315, 5.897, 24.555], [7.074, 8.743, 22.55], [3.623, 8.577, 20.33], [0.07, 6.217, 22.733], [9.145, 0.685, 19.013], [5.276, 7.43, 20.934], [1.818, 5.898, 24.548], [3.57, 6.218, 22.732], [1.816, 3.458, 24.488], [7.069, 6.219, 22.74], [1.745, 2.547, 20.813], [3.563, 3.488, 22.538], [0.067, 4.747, 24.117], [5.682, 9.544, 19.638], [0.07, 8.738, 22.547], [7.388, 7.576, 18.499], [0.2, 3.444, 20.186], [3.566, 4.748, 24.119], [5.319, 2.084, 23.026], [9.014, 2.246, 20.852], [10.413, 7.541, 18.763], [7.071, 10.001, 24.131], [1.361, 3.304, 14.312], [1.819, 2.083, 23.019], [7.091, 8.401, 20.427], [1.823, 8.709, 24.496], [8.818, 3.46, 24.491], [0.065, 3.489, 22.534], [1.478, 6.541, 17.929], [9.358, 3.816, 17.021], [10.427, 8.664, 20.468], [4.411, 10.139, 17.472], [7.068, 3.492, 22.54], [7.07, 0.969, 22.741], [8.822, 8.71, 24.504], [6.12, 4.698, 19.869], [3.23, 9.567, 14.96], [7.068, 4.749, 24.124], [4.962, 0.873, 19.324], [9.241, 7.956, 17.082], [8.512, 9.815, 20.346], [8.825, 0.652, 24.552], [7.21, 5.604, 18.445], [8.583, 4.265, 19.161], [1.244, 4.951, 19.246], [8.819, 7.361, 20.963], [7.476, 3.089, 16.837], [3.578, 8.742, 22.545], [3.344, 10.471, 20.034], [8.821, 7.337, 23.033], [8.917, 8.276, 15.005], [7.709, 0.605, 15.456], [3.702, 0.393, 16.024], [4.609, 2.497, 18.124], [2.234, 4.697, 15.299], [9.292, 8.36, 10.716], [4.798, 7.701, 16.706], [5.345, 2.09, 13.005], [9.418, 3.043, 15.067], [8.904, 9.984, 17.373], [8.778, 5.795, 17.028], [2.602, 5.357, 13.506], [0.899, 8.366, 14.02], [3.127, 7.463, 18.595], [5.665, 5.327, 17.204], [3.659, 4.114, 20.19], [0.57, 7.639, 16.399], [5.11, 1.486, 15.419], [10.174, 2.464, 18.347], [10.352, 9.882, 12.176]]}, "structure_after_r2SCAN": {"cell_angstrom": [10.5, 10.5, 30.0], "elements": "O O O O O Si O Si O O O O Si O Si O Si O Si O O O O Si O Si Si Si O Si O O O Si O Si Si O Si Si O O Si O O Si O Si O O O O O O O Si Si O O O O Si O O O O O O Si O O Si O Hf O O O O Hf Hf O O Hf O O Hf O O Hf O Hf O O O O O Hf O Hf O O O O O O O Hf O O O Hf Hf Hf O O Hf O Hf Hf O O O Hf Hf Hf O O O O O O Hf Hf Hf O O Hf O O O O O O Hf O Sr Mo O Mo Sr Sr Sr O O O O Sr O O Sr O O O O", "tags": "00010111010101100110000000010110111000000010110111001100010111111011110112222121121122112121222212112222122121122112121222111122211211121111121211111111111111111111", "positions_angstrom": [[1.98, 3.914, 8.205], [7.871, 2.614, 8.322], [5.545, 5.747, 6.827], [4.707, 7.859, 10.32], [4.013, 0.08, 6.246], [7.45, 7.881, 14.351], [3.708, 5.289, 10.84], [10.328, 5.505, 11.63], [9.98, 6.447, 5.445], [4.902, 2.944, 10.978], [4.756, 4.007, 8.594], [7.254, 0.296, 12.82], [0.583, 4.335, 8.934], [6.865, 9.318, 10.483], [3.903, 8.658, 11.48], [0.914, 9.46, 9.184], [7.845, 2.907, 6.708], [3.062, 7.526, 12.252], [2.022, 0.06, 9.798], [8.814, 4.104, 6.186], [8.344, 1.584, 5.872], [6.611, 7.559, 8.504], [1.002, 4.284, 5.791], [5.262, 9.753, 6.863], [1.362, 9.98, 6.67], [8.335, 0.04, 6.394], [10.143, 5.045, 6.285], [10.399, 3.067, 13.644], [5.351, 8.254, 6.239], [6.206, 5.241, 13.748], [10.113, 1.878, 12.608], [2.798, 0.661, 8.498], [10.12, 4.45, 12.822], [8.839, 2.38, 9.606], [7.383, 8.137, 12.697], [9.176, 7.733, 6.083], [5.084, 4.227, 7.025], [10.095, 8.07, 7.38], [2.203, 3.553, 6.617], [0.196, 9.522, 7.735], [6.27, 3.27, 6.457], [4.989, 9.603, 8.45], [6.644, 9.505, 12.163], [9.394, 0.018, 7.65], [9.157, 0.939, 10.297], [4.866, 4.293, 10.19], [2.123, 1.965, 6.312], [3.568, 5.942, 12.321], [6.936, 6.354, 14.657], [6.3, 5.149, 10.267], [6.756, 10.362, 6.734], [8.835, 9.25, 5.466], [5.046, 6.054, 12.969], [6.492, 8.878, 15.14], [10.26, 2.956, 9.107], [2.582, 0.539, 6.899], [6.294, 7.138, 6.956], [2.96, 9.755, 10.803], [7.734, 7.048, 6.275], [7.24, 4.611, 12.674], [8.126, 3.223, 10.772], [7.584, 4.702, 11.11], [8.829, 5.728, 10.874], [0.219, 6.959, 12.078], [1.224, 1.136, 10.667], [10.331, 5.324, 7.888], [5.014, 9.478, 12.335], [0.768, 4.992, 10.386], [10.33, 0.772, 11.484], [5.647, 3.956, 14.49], [3.7, 4.014, 6.208], [5.812, 8.61, 9.442], [7.25, 1.11, 18.8], [1.942, 6.946, 22.774], [5.44, 0.263, 24.302], [0.192, 0.576, 22.475], [5.439, 3.07, 24.24], [0.503, 9.967, 19.322], [8.943, 1.696, 22.769], [5.547, 3.194, 16.455], [2.281, 1.047, 16.148], [1.94, 0.263, 24.297], [7.275, 2.676, 20.113], [0.884, 4.508, 16.332], [5.443, 8.323, 24.248], [5.443, 6.947, 22.778], [3.462, 3.444, 15.866], [2.936, 6.037, 15.871], [3.693, 9.612, 23.873], [1.906, 7.448, 20.652], [0.194, 9.614, 23.871], [5.466, 1.77, 20.625], [3.691, 0.578, 22.482], [8.942, 5.511, 24.299], [5.437, 5.51, 24.302], [7.196, 8.355, 22.297], [3.753, 8.236, 20.114], [0.192, 5.83, 22.48], [9.326, 0.356, 18.822], [5.424, 7.098, 20.677], [1.94, 5.51, 24.295], [3.691, 5.83, 22.479], [1.938, 3.07, 24.234], [7.191, 5.831, 22.486], [1.859, 2.188, 20.545], [3.685, 3.1, 22.284], [0.189, 4.359, 23.864], [5.78, 9.138, 19.22], [0.191, 8.35, 22.294], [7.508, 7.285, 18.255], [0.329, 3.119, 19.988], [3.688, 4.36, 23.866], [5.44, 1.696, 22.773], [9.141, 1.875, 20.587], [10.507, 7.19, 18.556], [7.193, 9.613, 23.878], [1.44, 3.118, 14.119], [1.94, 1.695, 22.766], [7.213, 8.12, 20.186], [1.945, 8.321, 24.243], [8.94, 3.072, 24.238], [0.187, 3.101, 22.281], [1.596, 6.252, 17.753], [9.432, 3.556, 16.889], [10.543, 8.312, 20.243], [4.396, 9.937, 17.184], [7.19, 3.104, 22.287], [7.192, 0.581, 22.488], [8.943, 8.322, 24.251], [6.239, 4.324, 19.683], [3.217, 9.464, 14.628], [7.19, 4.361, 23.87], [5.084, 0.508, 19.041], [9.336, 7.634, 16.902], [8.658, 9.502, 20.158], [8.946, 0.264, 24.299], [7.304, 5.309, 18.297], [8.694, 3.948, 18.954], [1.362, 4.636, 19.035], [8.897, 7.001, 20.688], [7.506, 2.88, 16.646], [3.7, 8.354, 22.292], [3.514, 10.137, 19.854], [8.943, 6.949, 22.779], [8.972, 8.035, 14.845], [7.782, 0.449, 15.457], [3.706, 0.23, 15.749], [4.692, 2.219, 17.952], [2.302, 4.488, 15.17], [9.288, 8.264, 10.693], [4.995, 7.512, 16.654], [5.646, 2.059, 12.89], [9.491, 2.828, 14.948], [9.034, 9.671, 17.178], [8.841, 5.51, 16.835], [2.567, 5.244, 13.358], [0.969, 8.274, 13.949], [3.248, 7.182, 18.372], [5.717, 5.087, 17.101], [3.783, 3.733, 19.951], [0.668, 7.33, 16.201], [5.136, 1.34, 15.205], [10.281, 2.149, 18.128], [10.366, 9.806, 12.074]]}, "run_times": ["melt and quench of 2 cells with the learned potential PET-MAD, 64 runs (164 atoms): 2,013 to 4,847 s each on 4 vCPUs (AMD EPYC, Intel Xeon).", "r²SCAN relaxation, 128 runs (164 atoms): 104 to 1,006 s each on 16 vCPUs (AMD EPYC, Intel Xeon).", "HSE06 single point, 4 runs (164 atoms): 482 to 941 s each on 16 vCPUs (AMD EPYC, Intel Xeon)."]}